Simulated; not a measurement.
{"formula": "BaSm2FeS5", "space_group": "I4/mcm", "property": "phonon spectrum", "method": {"name": "harmonic phonons by finite displacements in r²SCAN", "program": "Our DFT code for the forces and phonopy 4.13 for the interpolation, with our own scripts for the force constants and sums", "known_error": "Our tests against measurement had no spectrum whose electrons changed their state."}, "notes": ["Wavevectors q are in the reciprocal axes of the conventional cell.", "Our tests of these vibrations against measurement had no crystal with a partly filled 4f shell in the core.", "The remaining notes are on the crystal's structure and ground state.", "Sm is calculated as trivalent, with its 4f electrons held in the core, so their moment and levels are left out. Its PAW file is pslibrary's, regenerated with an added f projector that was set by agreement with VASP.", "Sm's empty 4f level may really lie below the conduction band, and narrow the gap.", "r²SCAN can choose the wrong magnetic order, or give one to a crystal that really has none."], "caution": "Some of these results are doubtful; see the notes after them.", "values": {"has_imaginary_modes": null, "highest_frequency_cm-1": null, "mean_frequency_cm-1": null, "zero_point_energy_meV_per_atom": null, "vibrational_entropy_J_per_K_mol_atoms": null, "isochoric_heat_capacity_J_per_K_mol_atoms": null}, "structure": {"cell": {"a": 7.803, "c": 13.462}, "sites": [["Ba", "4a", 0, 0, 0.25], ["Sm", "8h", 0.1619, 0.6619, 0], ["Fe", "4b", 0, 0.5, 0.25], ["S", "4c", 0, 0, 0], ["S", "16l", 0.1484, 0.6484, 0.3659]], "relaxed_in": "r²SCAN", "starting_structure": "a calculated one from the Materials Project"}, "ground_state": {"method": "r²SCAN", "program": "our DFT code", "energy_above_hull_meV_per_atom": 30, "magnetic_order_without_4f_moments": "antiferromagnetic"}, "notes_on_the_results": {"notes": ["The spectrum isn't settled, since shifts of the atoms by about 0.003 Å changed the energy or the moments by more than harmonic forces allow.", "So the following numbers, which the forces give all the same, don't count as values. They may be far off, and show neither that the crystal is stable nor that it would distort. They were found by frozen waves at 5 distinct wavevectors, interpolated by phonopy from a superlattice that is at least 15 Å across. Its magnetic state has less symmetry than its space group, as has any distortion that comes with it, which can split modes, and where it makes two kinds of one named point, the softer is listed. The lowest mode is 1085i cm⁻¹ at Γ.", "At Γ the optical modes are at 1085i, 70, 72, 72, 78, 80 (×2), 81, 82, 87, 92, 95 (×2), 118, 123, 124, 127, 128, 128, 132, 133, 134, 144, 144, 158, 158, 164, 164, 166, 173, 173, 179, 186 (×2), 193, 216, 216, 225, 226, 227, 256, 256, 275, 319, 356, 356, 359, 375, 376, 376 and 398 cm⁻¹. The whole spectrum's top is 784 cm⁻¹.", "On the zone's boundary, where a wave doubles the cell, the lowest mode at each point is 1027i cm⁻¹ at q = (1/2, 1/2, 0), 881i cm⁻¹ at q = (0, 0, 1) and 52 cm⁻¹ at q = (1/2, 0, 1/2).", "With every imaginary mode, which is 8.5% of all, taken as a real one of the same size, the sums over the zone give a mean frequency of 194 cm⁻¹, a zero-point energy of 36.0 meV per atom, and at 298 K an entropy of 33.0 and a heat capacity of 22.7 J/(K·mol of atoms).", "The remaining notes are on the crystal's structure and ground state.", "Calculated moments can open a gap as narrow as this crystal's in one that is really a metal, as r²SCAN's do in TaSe₂, though a real gap may also be wider."]}, "run_times": {"this_property": ["Our DFT code, r²SCAN single point, 77 runs (spin-polarised): from 59 s (36 atoms, 64 k-points) to 4.7 min (72 atoms, 32 k-points) on 16 vCPUs, summing to 3.7 h.", "phonopy, phonon spectrum and thermal properties from given force constants (18 atoms): 3 s on 4 vCPUs (Intel Xeon).", "Together these used 59 vCPU-hours."]}}